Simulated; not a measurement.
{"material": "amorphous SiO₂/largely crystalline HfO₂ with an oxide layer of 75% Ba and 25% Ag", "family": "dipole layers between amorphous silica and largely crystalline hafnia", "design": {"dopant": "Ba", "codopant": "Ag", "share": 25}, "added_cations_1e14_per_cm2": {"Ag": 1.81, "Ba": 5.44}, "method": "Learned potentials made this structure. NEP89 quenched the two films, and PET-MAD relaxed them, and then, with every mass set to 25 u, melted the middle of the stack at 5000 K, held it at 3200 K for 4.5 ps, cooled it to 1400 K in 9 ps and then to 100 K, and relaxed it. r²SCAN at 500 eV (PAW, Γ point, dipole correction) then relaxed it for up to 12 steps, towards 0.12 eV/Å. Atoms tagged 0 stayed where the potentials put them, and those tagged 2 moved as one body. The undoped stacks' and crystalline oxides' values were calculated beforehand in the DFT code, with the same PAW files. A threshold shift is the vacuum step of a blank, which is the same stack with a layer of HfO₂, less this stack's.", "check_against_measurements": "This method missed its check: for six elements, differences between mean shifts were 0.32 V off, where 0.25 was allowed and predicting no change gives 0.44. That supports a large change's direction, and not its size. The other quantities are unchecked. No measured shift was compared for Ag. No measured shift was compared for Ba.", "limits": "There is no silicon channel, gate metal or fixed charge, and the layer was put at the interface by hand. The potentials have no explicit long-range electrostatics. PET-MAD's energies favour large dipoles more than r²SCAN's do, so it probably exaggerates differences between layers. The slab's free faces can set its gap. The melt's height is fixed by an assumed volume for each oxide, which the added thickness mostly repeats.", "note": "This is one small glass. Its step scatters from glass to glass by 0.6 to 1.2 V, depending on the layer, so only the mean of many is a prediction. A state's shares are as the DFT code divides it among the atoms, and another division would give other shares.", "zero_of_the_shifts": "The blank only adds HfO₂ to HfO₂, which should shift nothing, yet its vacuum step lies 0.26 ± 0.05 V from that of the stack with no layer, for an unknown cause. So the zero of these shifts is unsure by about that much, and those from the blank were mostly more negative than the measured ones.", "threshold_shift_of_all_cells_V": {"mean": -1.365, "standard_error": 0.095, "cells": 126, "mean_from_the_stack_with_no_layer": -1.102}, "r2SCAN": {"vacuum_step_hafnia_less_silica_eV": -0.18, "slab_gap_eV": 3.463, "highest_filled_state_shares": {"Si": 0.02, "O": 0.52, "Hf": 0.01, "Ba": 0.0, "Ag": 0.45}, "lowest_empty_state_shares": {"Si": 0.11, "O": 0.58, "Hf": 0.07, "Ba": 0.09, "Ag": 0.15}, "threshold_shift_V": -1.615, "largest_force_left_eV_per_angstrom": 0.08, "dopants": {"Ag": {"effective_coordination_number": 4.68, "oxygen_bond_angstrom": 2.458, "share_of_its_oxygens_on_Si": 0.3, "share_of_its_oxygens_on_Hf": 0.7}, "Ba": {"effective_coordination_number": 6.08, "oxygen_bond_angstrom": 2.739, "share_of_its_oxygens_on_Si": 0.39, "share_of_its_oxygens_on_Hf": 0.64}}, "Si_O_Si_bridges": 45, "oxygens_on_one_Si": 6, "O_O_bonds": 0}, "structure_from_the_learned_potentials": {"cell_angstrom": [10.5, 10.5, 29.0], "elements": "Si O O Si O O Si O O O O O O O O O O O Si Si O Si O O O O Si Si O O Si O O Si Si O Si O Si Si O O O O Si Si O O O O O O O Si Si O O O Si Si Si O O Si O O O Si O O O Si O O O O Hf O O O O Hf O O O O Hf O O O O O O Hf O Hf O O Hf O O O O Hf Hf Hf Hf Hf O Hf Hf Hf Hf O Hf Hf Hf O Hf O O O O Hf O Hf O O O O O O O O O O Hf O O Hf O Hf O O O Ba Ag Ba Ba O O O Ba Ag O O O Ba Ba", "tags": "001001101000110110010000100110111011001001111000011011011100100101110101111211211112112222121222212212221121211121221122111221112212122211222112111111111111111", "positions_angstrom": [[9.808, 4.388, 5.981], [6.827, 3.411, 7.775], [10.278, 6.598, 14.533], [0.954, 9.727, 6.428], [6.502, 7.398, 5.432], [2.832, 1.918, 11.434], [2.959, 4.439, 9.029], [2.878, 5.903, 8.337], [8.698, 7.653, 9.747], [0.759, 0.532, 5.443], [5.803, 4.938, 5.984], [9.678, 7.114, 7.436], [5.001, 6.922, 9.849], [5.347, 5.801, 12.294], [9.866, 4.404, 7.596], [3.018, 8.347, 9.169], [9.64, 2.022, 12.063], [4.779, 7.23, 7.269], [6.358, 0.833, 6.416], [9.632, 0.666, 11.081], [8.28, 4.0, 5.587], [10.03, 7.358, 5.873], [0.396, 3.266, 5.488], [7.738, 0.859, 7.315], [5.988, 3.985, 10.556], [0.888, 8.255, 5.747], [6.811, 3.658, 6.178], [10.125, 7.137, 10.457], [2.786, 9.828, 11.309], [4.859, 0.7, 7.132], [0.111, 4.469, 9.014], [4.109, 3.655, 12.722], [5.475, 8.428, 12.083], [3.263, 0.778, 7.567], [5.793, 3.146, 9.125], [2.963, 4.572, 10.642], [3.914, 7.117, 8.612], [10.159, 9.804, 7.45], [5.637, 4.165, 12.169], [6.037, 6.415, 6.628], [4.265, 3.652, 8.594], [1.303, 3.699, 12.435], [5.856, 1.63, 9.54], [1.532, 3.748, 8.724], [2.808, 3.478, 11.816], [0.844, 1.93, 6.293], [7.196, 6.24, 7.786], [6.655, 10.052, 5.435], [10.175, 5.834, 5.306], [0.691, 0.599, 10.603], [0.275, 5.999, 9.524], [2.39, 1.992, 6.856], [0.783, 8.262, 10.589], [2.293, 0.701, 10.576], [7.415, 8.677, 5.83], [8.71, 10.174, 11.906], [9.962, 3.807, 10.359], [3.028, 0.819, 9.154], [9.21, 0.554, 7.962], [8.287, 7.394, 8.204], [10.227, 3.54, 11.945], [6.299, 2.237, 5.572], [8.869, 8.301, 5.185], [2.392, 8.374, 10.682], [10.222, 1.77, 7.493], [9.756, 6.66, 11.918], [6.619, 3.586, 13.263], [4.818, 7.091, 11.498], [7.6, 8.695, 7.472], [8.931, 0.627, 9.563], [2.43, 9.941, 7.096], [9.267, 6.068, 13.368], [8.721, 2.654, 18.878], [6.934, 8.079, 18.741], [9.952, 7.836, 19.379], [6.242, 9.019, 23.804], [3.158, 7.039, 16.958], [1.453, 0.891, 18.159], [2.743, 9.022, 23.806], [0.079, 10.092, 14.727], [6.376, 5.136, 20.046], [8.209, 6.734, 19.524], [6.185, 3.135, 16.764], [4.488, 6.616, 21.801], [9.51, 4.423, 13.107], [0.127, 9.523, 17.316], [4.486, 2.618, 23.377], [9.74, 6.58, 23.762], [0.99, 9.341, 21.992], [2.74, 3.767, 23.815], [3.095, 1.146, 15.6], [6.238, 1.326, 23.748], [3.427, 5.855, 15.473], [2.74, 10.456, 22.272], [0.982, 1.371, 21.792], [6.242, 10.457, 22.275], [4.486, 1.366, 21.792], [0.139, 2.228, 15.833], [9.741, 10.46, 22.278], [9.742, 9.024, 23.81], [8.21, 8.53, 15.928], [4.491, 9.339, 21.986], [7.99, 1.37, 21.796], [4.492, 7.872, 23.382], [0.912, 9.725, 19.167], [4.377, 4.534, 19.578], [0.988, 2.618, 23.382], [7.212, 3.788, 18.442], [6.235, 3.767, 23.805], [0.996, 6.488, 19.507], [7.903, 0.924, 19.557], [10.306, 8.427, 15.672], [7.993, 7.873, 23.383], [7.774, 6.446, 13.688], [6.238, 5.207, 22.281], [2.739, 5.208, 22.288], [6.676, 9.156, 17.03], [8.032, 5.543, 17.942], [0.991, 7.875, 23.387], [9.738, 1.328, 23.753], [4.932, 8.129, 16.446], [2.763, 0.032, 20.186], [3.573, 2.809, 18.986], [9.74, 5.21, 22.289], [7.993, 6.619, 21.8], [1.166, 0.661, 16.206], [9.744, 0.118, 20.093], [6.09, 2.503, 19.545], [7.991, 4.093, 21.995], [7.994, 9.341, 21.99], [1.417, 5.865, 17.67], [2.74, 6.58, 23.758], [6.167, 0.011, 20.218], [2.736, 1.325, 23.743], [0.989, 4.094, 22.0], [6.243, 6.577, 23.753], [4.938, 1.479, 16.388], [2.593, 5.193, 20.21], [4.486, 4.09, 21.99], [7.988, 2.621, 23.382], [9.738, 3.77, 23.814], [4.444, 1.092, 19.659], [4.399, 5.753, 18.112], [0.986, 6.621, 21.804], [5.994, 0.233, 15.368], [8.372, 1.548, 14.544], [7.865, 8.638, 13.305], [6.014, 5.542, 15.316], [0.789, 2.901, 19.53], [3.146, 7.304, 11.646], [1.923, 8.274, 15.842], [7.602, 0.288, 17.747], [6.491, 9.96, 10.2], [4.766, 8.02, 19.728], [4.803, 0.254, 17.867], [9.825, 5.336, 20.145], [2.19, 8.086, 19.035], [1.289, 4.531, 15.361], [3.844, 9.21, 14.232]]}, "structure_after_r2SCAN": {"cell_angstrom": [10.5, 10.5, 29.0], "elements": "Si O O Si O O Si O O O O O O O O O O O Si Si O Si O O O O Si Si O O Si O O Si Si O Si O Si Si O O O O Si Si O O O O O O O Si Si O O O Si Si Si O O Si O O O Si O O O Si O O O O Hf O O O O Hf O O O O Hf O O O O O O Hf O Hf O O Hf O O O O Hf Hf Hf Hf Hf O Hf Hf Hf Hf O Hf Hf Hf O Hf O O O O Hf O Hf O O O O O O O O O O Hf O O Hf O Hf O O O Ba Ag Ba Ba O O O Ba Ag O O O Ba Ba", "tags": "001001101000110110010000100110111011001001111000011011011100100101110101111211211112112222121222212212221121211121221122111221112212122211222112111111111111111", "positions_angstrom": [[9.808, 4.388, 5.981], [6.827, 3.411, 7.775], [10.218, 6.673, 14.424], [0.954, 9.727, 6.428], [6.502, 7.398, 5.432], [2.911, 1.892, 11.42], [2.962, 4.44, 9.029], [2.878, 5.903, 8.337], [8.704, 7.643, 9.737], [0.759, 0.532, 5.443], [5.803, 4.938, 5.984], [9.678, 7.114, 7.436], [5.0, 6.886, 9.825], [5.302, 5.793, 12.257], [9.866, 4.404, 7.596], [3.046, 8.373, 9.132], [9.579, 2.016, 12.015], [4.779, 7.23, 7.269], [6.358, 0.833, 6.416], [9.643, 0.657, 11.058], [8.28, 4.0, 5.587], [10.03, 7.358, 5.873], [0.396, 3.266, 5.488], [7.738, 0.859, 7.315], [5.979, 4.003, 10.522], [0.888, 8.255, 5.747], [6.811, 3.658, 6.178], [10.158, 7.15, 10.396], [2.764, 9.826, 11.276], [4.859, 0.7, 7.132], [0.123, 4.474, 9.004], [4.118, 3.642, 12.716], [5.444, 8.427, 12.005], [3.263, 0.778, 7.567], [5.792, 3.144, 9.117], [2.974, 4.56, 10.64], [3.914, 7.117, 8.612], [10.159, 9.804, 7.45], [5.636, 4.172, 12.135], [6.037, 6.415, 6.628], [4.265, 3.652, 8.594], [1.291, 3.614, 12.346], [5.852, 1.627, 9.517], [1.54, 3.738, 8.723], [2.827, 3.449, 11.799], [0.844, 1.93, 6.293], [7.196, 6.24, 7.786], [6.655, 10.052, 5.435], [10.175, 5.834, 5.306], [0.704, 0.67, 10.569], [0.311, 6.01, 9.468], [2.39, 1.992, 6.856], [0.781, 8.312, 10.477], [2.302, 0.713, 10.559], [7.415, 8.677, 5.83], [8.76, 10.072, 11.783], [9.937, 3.822, 10.324], [3.038, 0.827, 9.145], [9.21, 0.554, 7.962], [8.287, 7.394, 8.204], [10.202, 3.516, 11.901], [6.299, 2.237, 5.572], [8.869, 8.301, 5.185], [2.384, 8.384, 10.625], [10.222, 1.77, 7.493], [9.88, 6.641, 11.85], [6.648, 3.588, 13.184], [4.786, 7.076, 11.463], [7.6, 8.695, 7.472], [8.937, 0.658, 9.543], [2.43, 9.941, 7.096], [9.256, 6.093, 13.255], [8.755, 2.798, 18.456], [6.996, 8.256, 18.279], [9.981, 7.947, 18.93], [6.27, 9.125, 23.301], [3.114, 7.215, 16.582], [1.525, 0.97, 17.756], [2.772, 9.128, 23.303], [0.102, 10.27, 14.332], [6.405, 5.285, 19.561], [8.235, 6.874, 19.056], [6.24, 3.285, 16.363], [4.517, 6.722, 21.298], [9.532, 4.441, 13.053], [0.06, 9.704, 16.931], [4.515, 2.725, 22.875], [9.769, 6.686, 23.26], [1.019, 9.447, 21.489], [2.769, 3.873, 23.312], [3.043, 1.401, 15.208], [6.266, 1.432, 23.245], [3.403, 6.098, 15.051], [2.769, 10.562, 21.769], [1.011, 1.477, 21.29], [6.271, 10.563, 21.772], [4.515, 1.472, 21.289], [0.115, 2.411, 15.65], [9.77, 10.567, 21.775], [9.77, 9.13, 23.307], [8.151, 8.777, 15.511], [4.52, 9.445, 21.484], [8.019, 1.476, 21.293], [4.521, 7.979, 22.879], [0.95, 9.836, 18.751], [4.417, 4.601, 19.058], [1.016, 2.725, 22.88], [7.253, 3.937, 18.034], [6.264, 3.873, 23.302], [1.014, 6.59, 19.072], [7.954, 1.06, 19.089], [10.273, 8.626, 15.304], [8.022, 7.979, 22.88], [7.744, 6.448, 13.426], [6.267, 5.313, 21.778], [2.768, 5.314, 21.785], [6.605, 9.384, 16.645], [8.031, 5.692, 17.466], [1.02, 7.981, 22.884], [9.767, 1.434, 23.25], [4.894, 8.311, 16.11], [2.83, 0.12, 19.703], [3.655, 2.896, 18.304], [9.769, 5.316, 21.786], [8.022, 6.725, 21.297], [1.146, 0.828, 15.82], [9.758, 0.232, 19.61], [6.069, 2.695, 19.125], [8.02, 4.199, 21.492], [8.023, 9.448, 21.487], [1.457, 5.944, 17.257], [2.769, 6.686, 23.256], [6.201, 0.15, 19.705], [2.765, 1.431, 23.24], [1.018, 4.2, 21.497], [6.272, 6.683, 23.25], [4.877, 1.722, 15.989], [2.632, 5.25, 19.708], [4.514, 4.196, 21.487], [8.017, 2.727, 22.879], [9.766, 3.876, 23.312], [4.477, 1.21, 19.171], [4.435, 5.87, 17.642], [1.015, 6.728, 21.302], [5.887, 0.457, 14.948], [8.256, 1.779, 14.535], [7.696, 8.718, 13.236], [5.998, 5.781, 15.148], [0.818, 3.039, 18.984], [3.115, 7.294, 11.573], [1.89, 8.479, 15.508], [7.623, 0.522, 17.246], [6.541, 9.947, 10.19], [4.842, 8.122, 19.27], [4.86, 0.374, 17.386], [9.84, 5.441, 19.644], [2.205, 8.182, 18.56], [1.355, 4.634, 15.036], [3.795, 9.425, 13.95]]}, "run_times": ["melt and quench of 2 cells with the learned potential PET-MAD, 64 runs (159 atoms): 2,078 to 5,082 s each on 4 vCPUs (AMD EPYC, Intel Xeon).", "r²SCAN relaxation, 126 runs (159 atoms): 127 to 819 s each on 16 vCPUs (AMD EPYC, Intel Xeon).", "HSE06 single point, 4 runs (159 atoms): 568 to 1,014 s each on 16 vCPUs (AMD EPYC, Intel Xeon)."]}